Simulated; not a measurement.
{"formula": "LaNiO2", "space_group": "P4/mmm", "property": "relaxed structure and ground state", "method": {"name": "r²SCAN+D4", "program": "dft", "in_general": "The crystal is relaxed with density functional theory in a plane-wave PAW code, using r²SCAN+D4, with spin. That is r²SCAN, a meta-GGA functional, with the D4 correction for dispersion forces. DFT starts from a learned potential's guess (PET-MAD or PET-OMat) where that lies near the starting structure, and from the starting structure too where the guess goes far. A few collinear magnetic orders are tried wherever a moment survives, and the relaxation keeps the starting symmetry unless such an order lowers it. All this is at 0 K, for perfectly ordered crystals, without zero-point energy, spin–orbit coupling or a Hubbard U. D4 adds an attraction between pairs of atoms, whose strength goes by their elements, their numbers of neighbours and their estimated charges, and a term for triples. For many elements the pairs' strength can change abruptly with the number of neighbours, which put steps of up to 40 meV per atom in the energies of their measured crystals as we scaled the cells. Such steps turned up with Be, Na, Mg, K, Ca, Cr, Mn, Fe, Co, Ni, Rb, Sr, Tc, Ru, Pd, In, Sn, Cs, Ba, Eu, Re, Os, Tl and Pb, though seldom with some of them. Smaller ones, of up to about 7 meV per atom, also turned up with some of the other elements, most often Mo and W.", "caveats": ["In our tests, without D4, r²SCAN made most magnetic metals' net moments too large, a few by over half. A weak moment can be several times too large, and even a large one may not be real.", "The ground state's runs didn't search the filling of the open d or f shell, so a state of lower energy, perhaps with a gap, may have been missed."]}, "notes": ["In our tests, without D4, r²SCAN made most magnetic metals' net moments too large, a few by over half. A weak moment can be several times too large, and even a large one may not be real.", "The dispersion term of r²SCAN+D4 can change abruptly with an atom's number of neighbours. As we scaled measured crystals' cells, this put steps of up to 12 meV per atom in the energies of some with Ni. We didn't check this crystal or its elements' references for such a step. One could make its cell and energy wrong."], "values": {"volume_Å3_per_atom": 13.03, "density_g_per_cm3": 7.31, "formation_energy_eV_per_atom": -2.494, "band_gap_eV": 0.0, "magnetic_order": "antiferromagnetic", "net_spin_moment_μB_per_formula_unit": 0.0, "largest_atomic_spin_moment_μB": 0.96}, "structure": {"cell": {"a": 3.947, "c": 3.346}, "sites": [["La", "1a", 0, 0, 0], ["Ni", "1d", 0.5, 0.5, 0.5], ["O", "2e", 0, 0.5, 0.5]], "relaxed_in": "r²SCAN+D4", "starting_structure": "a calculated one from the Materials Project", "before_relaxation": {"space_group": "P4/mmm", "cell": {"a": 4.002, "c": 3.339}, "sites": [["La", "1a", 0, 0, 0], ["Ni", "1d", 0.5, 0.5, 0.5], ["O", "2e", 0, 0.5, 0.5]]}}, "notes_on_the_results": {"notes": ["Relaxed LaNiO₂: space group P4/mmm, 4 atoms in the primitive cell, 13.03 Å³ per atom, 7.31 g/cm³", "Neighbours: La has 8 O at 2.59 Å and 8 Ni at 3.25 Å [LaO₈ cube]. Ni has 4 O at 1.97 Å and 8 La at 3.25 Å. O has 2 Ni at 1.97 Å (180° apart) and 4 La at 2.59 Å. The shortest La–La distance is 3.35 Å and Ni–Ni 3.35 Å.", "Formation energy: −2.494 eV per atom, from double hcp La (space group P6_3/mmc), ferromagnetic fcc Ni (space group Fm-3m) and O₂ molecules.", "Magnetism: antiferromagnetic, with no net moment. Spins are parallel out to 3.35 Å, and opposed in all of the Ni–Ni pairs at 3.95 Å and in all at 5.17 Å. The spins form alternating (110) layers, 2.8 Å apart. The pairs that O bridges at over 140° are Ni–O–Ni at 3.95 Å (180°), all opposed. The moments within atomic spheres, whose radii are about 0.4 of each atom's shortest bond and so grow with it, are Ni ±0.96 μB.", "This is the lowest state found from ten collinear starts. On the structure relaxed from parallel spins, rougher runs with fewer k-points give the states these energies in meV per Ni, by the share of Ni–Ni pairs that are opposed: this order (none at 3.36 Å and all at 3.94 Å), −75; half at 3.36 Å and all at 3.94 Å, −64; all at 3.36 Å and all at 3.94 Å, −64; none at 3.36 Å and half at 3.94 Å, −24; parallel, 0. With each relaxed and with the full k-points, this state lies 76 meV per Ni below parallel spins. The list leaves out further states, from −22 up.", "Band gap (r²SCAN+D4): none, as the valence and conduction bands overlap, by at least 0.10 eV. The density of states at the Fermi level, averaged over about 0.1 eV, is 0.10 per eV per atom."]}, "run_times": {"this_calculation": ["r²SCAN+D4 single point, 14 runs: from 3 s (4 atoms, 360 k-points, light settings) to 12 s (8 atoms, 192 k-points, spin-polarised, light settings) on 4 vCPUs, summing to 94 s.", "r²SCAN+D4 relaxation (4 atoms, 686 k-points, spin-polarised, 6 steps): 8 s on 4 vCPUs (AMD EPYC).", "r²SCAN+D4 relaxation, 2 runs (spin-polarised, 5 steps): 13 s (8 atoms, 350 k-points) and 15 s (4 atoms, 4,056 k-points) on 16 vCPUs (AMD EPYC).", "r²SCAN+D4 single point with band energies, 2 runs (8 atoms, 882 k-points, spin-polarised): 19 s (bands at 213 k-points) and 21 s (bands at 635 k-points) on 16 vCPUs (Intel Xeon).", "r²SCAN+D4 single point with band energies (8 atoms, 882 k-points, bands at 24 k-points, spin-polarised): 23 s on 4 vCPUs (Intel Xeon).", "Together these used 26 vCPU-minutes."]}}